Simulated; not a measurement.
{"formula": "Ba5SrCa2", "space_group": "Cmcm", "property": "Bader charges", "method": {"name": "r²SCAN, with Bader's analysis of the density", "program": "our DFT code", "known_error": "In our tests on over 100 crystals, our DFT code's and VASP's mean charges of an element differed by 0.01 e in the median, and by about 0.3 e at most, in perchlorates, where our DFT code's match a calculation with all the electrons."}, "notes": ["Sites are numbered by element in the order of the structure's list, and are given only where an element's atoms differ by 0.05 e or more.", "A Bader charge is not an oxidation state: in a salt it's usually smaller, and in an alloy it also counts how the atoms share the space.", "Our own script averages the atoms' charges, and gives any maximum of the density on a bond between two like atoms of a non-metal or metalloid to those atoms.", "Electrons between the atoms, as in an electride, count as an atom's unless the density has a maximum there."], "caution": "The crystal's structure or ground state is in some doubt; see the notes after the results.", "structure": {"cell": {"a": 6.759, "b": 14.714, "c": 19.458}, "sites": [["Ba", "4c", 0, 0.0298, 0.25], ["Ba", "8f", 0, 0.1422, 0.5338], ["Ba", "8f", 0, 0.4376, 0.6011], ["Sr", "4c", 0, 0.7559, 0.25], ["Ca", "8f", 0, 0.2861, 0.1492]], "relaxed_in": "r²SCAN", "starting_structure": "a calculated one from the Alexandria database"}, "values": {"mean_charges_e": {"Ba": 0.4, "Sr": -0.08, "Ca": -0.96}, "charges_of_unlike_sites_e": {"Ba1": 0.58, "Ba2": 0.34, "Ba3": 0.38}, "mean_basin_volumes_Å3": {"Ba": 55.8, "Sr": 56.3, "Ca": 74.1}}, "ground_state": {"method": "r²SCAN", "program": "our DFT code", "energy_above_hull_meV_per_atom": 63, "magnetic_order": "antiferromagnetic"}, "notes_on_the_results": {"notes": ["The remaining notes are on the crystal's structure and ground state.", "Another structure of this formula, one from Alexandria in space group Pbam, lies 26 meV per atom below the crystal.", "DFT often gives a metal weak moments that the real one lacks, so this one's may not be real.", "In its magnetic order, a distortion strains the crystal by up to 2.4% and shifts atoms by up to 0.04 Å, which is averaged out in the structure that is given."]}, "run_times": {"this_property": ["Our DFT code, r²SCAN single point with Bader charges, with its SCF unconverged (32 atoms, 48 k-points, spin-polarised): 20 min on 16 vCPUs (Intel Xeon).", "Our DFT code, r²SCAN single point with Bader charges (32 atoms, 48 k-points, spin-polarised): 19 min on 32 vCPUs (Intel Xeon).", "Together these used 15 vCPU-hours."]}}